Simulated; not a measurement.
{"formula": "TbNiGa2", "space_group": "Cmcm", "property": "optical response and colour of a metal", "method": {"name": "r²SCAN", "program": "our DFT code", "known_error": "In our tests on 21 metals, its reflectance near 633 nm missed the measured one by 4 percentage points in the median, but by 19 to 28 in copper, TiN and AuAl₂, and in an earlier test by 38 in VN."}, "notes": ["The spectrum is that of independent particles, without local fields or spin–orbit coupling. The free electrons' damping isn't calculated, but taken as 0.1 eV. The transitions between bands are smeared by 0.1 eV, and their lifetimes, which would smooth peaks and dips, are left out.", "A reflectance is a flat surface's at normal incidence, and the colour is that of its mirror reflection in daylight. They and ε are means over polarisations. The film is free-standing and has that mean ε, and the sunlight is AM1.5G. The sphere is far smaller than the wavelength, and a value for a range is a mean over photon energy. The dip is the lowest clear local minimum from 390 to 750 nm, and its place is only rough.", "The 4f electrons of Tb are held in the core, so every transition from or to them is missing.", "The lowest plasmon is taken as the first energy at which ε₁ rises through zero with an ε₂ under 2, or under 5 if that zero is sharp. The strongest peak of energy loss can lie far higher. Over 8 eV ε₁ often grazes zero, so the plasmon can be many eV wide, and another zero could have counted. Its energy hasn't been tested against measurement.", "The remaining notes are on the crystal's structure and ground state.", "A real form can lie above another if it is made at high pressure or temperature. DFT can also misrank two forms, as r²SCAN puts rutile above anatase, and hcp Co above bcc.", "Tb is calculated as trivalent, with its 4f electrons held in the core, so their moment and levels are left out. Its PAW file is pslibrary's, regenerated with an added f projector that was set by agreement with VASP."], "structure": {"cell": {"a": 4.066, "b": 10.2, "c": 6.625}, "sites": [["Tb", "4c", 0, 0.0682, 0.25], ["Ni", "4c", 0, 0.7879, 0.25], ["Ga", "8f", 0, 0.3502, 0.055]], "relaxed_in": "r²SCAN", "starting_structure": "a calculated one from the Materials Project"}, "values": {"unscreened_plasma_energy_of_free_electrons_eV": 4.0, "least_unscreened_plasma_energy_over_polarisations_eV": 3.15, "polarisation_of_plasmon_and_onset": "along a", "lowest_plasmon_eV": 14.43, "interband_onset_eV": null, "reflectance_percent": {"450 nm": 46, "550 nm": 51, "633 nm": 61, "650 nm": 62}, "permittivity_at_633_nm": {"ε1": -6.3, "ε2": 21}, "dip_in_reflectance": {"wavelength_nm": 400, "reflectance_percent": 43}, "interband_ε2": {"0.5 eV": 41, "0.75 eV": 30, "1 eV": 22, "1.25 eV": 23, "1.5 eV": 31, "2 eV": 19, "3 eV": 12, "5 eV": 9.1}, "plasmonic_quality_−ε1/ε2_at_633_nm": 0.3, "colour_CIELAB": {"L*": 77, "a*": 4, "b*": 6, "C*": 8}, "sunlight_absorbed_by_an_opaque_piece_percent": 44, "daylight_through_a_10_nm_film_percent": 27, "width_of_hyperbolic_range_eV": 0.0, "absorption_of_a_small_sphere_in_water_um2_per_um3": {"400 to 700 nm": 17, "700 to 1350 nm": 4.8}, "mean_interband_ε2_from_800_to_2500_nm": 28}, "ground_state": {"method": "r²SCAN", "program": "our DFT code", "energy_above_hull_meV_per_atom": 14, "magnetic_order_without_4f_moments": "none"}, "notes_on_the_results": {"notes": ["The free electrons' plasma energy is 4.00 eV (4.9 along a, 3.8 along b and 3.2 along c). The plasmon is given for light polarised along a, where the crystal conducts best. That polarisation's ε₁ first rises through zero at 1.18 eV, but with an ε₂ of 11 that is too damped to count as a plasmon. The lowest zero that is sharp, or has little loss, is the plasmon at 14.43 eV.", "Up to 8 eV, the mean ε₂ of the transitions between bands has a local peak of 31 at 1.6 eV. For light polarised along a, the ε₂ of the transitions between bands is already over 1 at 0.3 eV, the lowest energy that is looked at, so no onset is given. A clear window, in which it stays under 1 just above the plasmon, is looked for only where the plasmon lies under 5 eV.", "At 633 nm, depending on the polarisation, it reflects 62% along a, 63% along b and 57% along c, a contrast of 6 points.", "The absorption of a small sphere of it in water has no strong, clear peak between 0.5 and 5 eV, but rises to 56 μm² per μm³ by 5 eV. The sphere's plasmon needs ε₁ near −3.5 and a small ε₂.", "From 3.22 eV to 4.62 eV, ε₁ is negative for one polarisation and positive for another, and that is the widest of several such stretches. But to count as hyperbolic it has to be larger in size than ε₂ in both, and no such range is 0.05 eV wide. Within that stretch it comes nearest at 4.12 eV, where ε is 3.4 + 12i along a, −2.7 + 10i along b and −2.0 + 12i along c.", "The remaining notes are on the crystal's structure and ground state.", "The crystal lies 14 meV per atom above another structure of this formula, one built by analogy with a form of SmNiGa₂, in space group Cmmm."]}, "run_times": {"this_property": ["Our DFT code, r²SCAN single point with independent-particle optics (8 atoms, 540 k-points, 62 empty bands): 27 min on 4 vCPUs (AMD EPYC)."]}}